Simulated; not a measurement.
{"reaction": "TaF4(NEt2) → TaF3(NEt2) + F", "what": "Loss of F from (diethylamido)tetrafluorotantalum as a radical, in the gas", "ligands": {"NEt2": "diethylamido"}, "about": "Each species is calculated as one uncharged molecule in vacuum, in its lowest form found, whatever its form in a real solid, liquid or vapour. Molecules are chosen to fill series, and some have never been made.", "series": ["Loss of F from TaF4Z as a radical, in the gas"], "method": {"program": "The DFT code, in Gaussian basis sets, with all electrons and scalar relativity (X2C).", "structures": "Shapes, conformers and spins were searched with the learned potential OrbMol-v2. The lowest few of each spin were then relaxed in PBE0-D3(BJ), which also gave the harmonic vibrations. That used x2c-TZVPPall on C and H, and the energies' basis on other atoms.", "energies": "Single points on those structures, each with a search for lower electronic states, in x2c-TZVPPall (quadruple zeta from K on) with added diffuse functions, and with no counterpoise correction. Open shells are unrestricted, and so is a singlet where that lowers it. Each species has the spin that is lowest in ωB97M-V, which is the main method. ωB97M(2) is a double hybrid. Its second-order term can fail badly for a partly filled d shell, above all in the first row.", "CCSD(T)": "On restricted Hartree–Fock orbitals, in x2c-TZVPPall, plus MP2's change on going to x2c-QZVPPall with added diffuse functions. Hf to Hg instead have cc-pwCVTZ-PP and cc-pwCVQZ-PP, with core potentials. The valence is correlated, with any shells just under it, and the rest is frozen. It isn't extrapolated to a complete basis.", "thermal_terms": "An ideal gas at 1 bar, of rigid rotors with PBE0-D3(BJ)'s unscaled harmonic vibrations. The entropy of modes under about 100 cm⁻¹ is damped by Grimme's formula. Only one conformer counts, so entropies and free energies of floppy molecules are rough. All the methods share these terms, and the spin–orbit shift.", "charges_and_bond_orders": "Intrinsic charges and spin populations come from the DFT code's own form of intrinsic atomic orbitals, and bond orders are Wiberg–Mayer indices in similar orbitals.", "spin_orbit_coupling": "Its shift is that of self-consistent two-component PBE0, in a triple-zeta basis with spin–orbit core potentials on heavy atoms. A light degenerate radical has its first-order lowering instead, and a free F, Cl or Br atom has its hydride's shift plus that lowering (an atom's from the DFT code's built-in PBE atom)."}, "check_against_measurements": "On 30 measured transition metals' bond enthalpies (nearly all to F, Cl or methyl, and none of them to Zr or Hf), ωB97M-V is off by a mean of 18 kJ/mol (4.8%), and passes the marks that were set beforehand. Its changes between like molecules are 23% off, and 47 of the 49 clear ones have the right sign. The other methods' mean errors are PBE0-D3(BJ) 3.7%, r²SCAN-D4 6.2%, ωB97M(2) 5.3%, CCSD(T) 3.8% on 25. CCSD(T)'s leaves out 1 case with a free Cu atom or opposed spins, withheld by a rule made after this check showed that such values can be far off.", "check_of_the_search": "Of 139 random reactions that were searched again, with 2.5 times the effort and other random starts, 0 of 263 species and 2 of 32 saddles came out over 4 kJ/mol lower. The largest fall in a barrier was 41 kJ/mol (13%). The reaction enthalpies moved by a mean of 0.1 kJ/mol (0.04%). That leaves out 1 whose repeat hadn't ended.", "products_less_reactants": {"enthalpy_at_298_K_kJ_per_mol": {"ωB97M-V": 581.4, "PBE0-D3(BJ)": 568.4, "r²SCAN-D4": 589.1, "ωB97M(2)": 584.2, "CCSD(T)": 591.4}, "agreement": "The 5 values agree on its sign. They span 23 kJ/mol, or 4% of ωB97M-V's.", "its_parts_kJ_per_mol": {"ωB97M-V electronic energy": 589.5, "spin–orbit shift": -2.6, "PBE0-D3(BJ) zero-point energy": -8.7, "heating to 298 K": 3.1}, "PBE0-D3(BJ)_entropy_at_298_K_J_per_mol_K": 147, "ωB97M-V_Gibbs_energy_at_1_bar_kJ_per_mol": {"298 K": 537, "500 K": 507, "700 K": 476}, "D3(BJ)_dispersion's_part_of_PBE0's_value_kJ_per_mol": 3.4}, "the_broken_bond_in_PBE0-D3(BJ)": {"ligand": "F", "distances_Å": {"Ta–F": 1.889}, "bond_order": 0.76, "relaxed_force_constant_N_per_m": 398, "ligand's_intrinsic_charge_e": -0.5, "ligand's_Bader_charge_e": -0.69, "electronic_energy_to_part_the_unrelaxed_fragments_kJ_per_mol": 669, "their_relaxation_afterwards_kJ_per_mol": {"the rest": -92, "the ligand": 0}}, "ceilings_on_the_rate": {"method": "A rough ceiling, as no path was searched: the equilibrium constant, times the rate at which the two products would rejoin if every collision of hard spheres 5 Å across did so, and at most kT/h. A barrier to rejoining, a change of spin or the need to line up makes the real rate lower, perhaps by powers of ten. It's the forward rate alone, in the high-pressure limit, so a small molecule at a reactor's pressure can be far slower, and a surface far faster. The rates aren't checked against measurements, and an error of 10 kJ/mol changes one 8-fold at 300 °C. The methods share their entropies, whose error can be tenfold too, and isn't in the spread.", "200 °C": {"log10_of_the_rate_per_s": {"ωB97M-V": -46.4, "PBE0-D3(BJ)": -45.0, "r²SCAN-D4": -47.3, "ωB97M(2)": -46.7, "CCSD(T)": -47.5}, "spread_across_methods_in_powers_of_ten": 2.5, "in_ωB97M-V": {"set_by": "the products' parting", "ΔH_kJ_per_mol": 582, "log10_of_the_prefactor_of_exp(−ΔH/RT)_per_s": 17.8}}, "300 °C": {"log10_of_the_rate_per_s": {"ωB97M-V": -35.2, "PBE0-D3(BJ)": -34.0, "r²SCAN-D4": -35.9, "ωB97M(2)": -35.5, "CCSD(T)": -36.1}, "spread_across_methods_in_powers_of_ten": 2.1, "in_ωB97M-V": {"set_by": "the products' parting", "ΔH_kJ_per_mol": 582, "log10_of_the_prefactor_of_exp(−ΔH/RT)_per_s": 17.8}}, "400 °C": {"log10_of_the_rate_per_s": {"ωB97M-V": -27.3, "PBE0-D3(BJ)": -26.3, "r²SCAN-D4": -27.9, "ωB97M(2)": -27.6, "CCSD(T)": -28.1}, "spread_across_methods_in_powers_of_ten": 1.8, "in_ωB97M-V": {"set_by": "the products' parting", "ΔH_kJ_per_mol": 582, "log10_of_the_prefactor_of_exp(−ΔH/RT)_per_s": 17.8}}}, "species": [{"species": "TaF4(NEt2)", "name": "(diethylamido)tetrafluorotantalum", "formula": "C4H10F4NTa", "spin": "singlet", "starts_relaxed": {"by the learned potential": 32, "by DFT, until clearly higher": 3}, "in_PBE0-D3(BJ)": {"bonds_to_the_centre": [{"ligand": "F", "count": 2, "distances_Å": {"Ta–F": 1.889}, "bond_order": 0.76, "relaxed_force_constant_N_per_m": 398, "ligand's_intrinsic_charge_e": -0.5}, {"ligand": "F", "count": 2, "distances_Å": {"Ta–F": 1.87}, "bond_order": 0.79, "relaxed_force_constant_N_per_m": 418, "ligand's_intrinsic_charge_e": -0.48}, {"ligand": "NEt2", "count": 1, "distances_Å": {"Ta–N": 1.915}, "bond_order": 1.17, "relaxed_force_constant_N_per_m": 409, "ligand's_intrinsic_charge_e": -0.11}], "angles_degrees": {"F–Ta–F": [86, 89, 136, 167], "F–Ta–N": [97, 112]}, "centre's_charge_e": {"intrinsic": 2.08, "Bader": 3.1}, "dipole_moment_D": 4.49, "highest_filled_level_eV": -7.84, "orbital_gap_eV": 6.08, "zero_point_energy_kJ_per_mol": 388.7, "entropy_at_298_K_J_per_mol_K": 487, "strongest_harmonic_infrared_bands_[cm⁻¹,km/mol]": [[632, 232], [668, 181], [693, 107], [1041, 62], [1179, 59]], "atoms_Å": "Ta 0.000 0.000 0.000; F -0.222 1.801 -0.523; F 1.578 0.493 0.873; F -0.479 -0.445 -1.752; F 0.558 -1.786 0.254; C -2.197 -2.165 2.319; C -1.457 -0.846 2.433; N -1.494 -0.066 1.196; C -2.734 0.661 0.922; C -2.854 1.942 1.726; H -1.742 -2.791 1.551; H -2.155 -2.700 3.269; H -3.248 -2.017 2.067; H -1.868 -0.234 3.240; H -0.413 -1.035 2.697; H -2.776 0.894 -0.145; H -3.578 -0.007 1.120; H -3.800 2.438 1.500; H -2.828 1.748 2.799; H -2.040 2.624 1.477"}}, {"species": "TaF3(NEt2)", "name": "(diethylamido)trifluorotantalum", "formula": "C4H10F3NTa", "spin": "doublet", "⟨S²⟩_in_ωB97M-V": 0.752, "starts_relaxed": {"by the learned potential": 32, "by DFT, until clearly higher": 3}, "in_PBE0-D3(BJ)": {"bonds_to_the_centre": [{"ligand": "F", "count": 2, "distances_Å": {"Ta–F": 1.887}, "bond_order": 0.77, "relaxed_force_constant_N_per_m": 407, "ligand's_intrinsic_charge_e": -0.51}, {"ligand": "F", "count": 1, "distances_Å": {"Ta–F": 1.873}, "bond_order": 0.84, "relaxed_force_constant_N_per_m": 438, "ligand's_intrinsic_charge_e": -0.48}, {"ligand": "NEt2", "count": 1, "distances_Å": {"Ta–N": 1.926}, "bond_order": 1.11, "relaxed_force_constant_N_per_m": 427, "ligand's_intrinsic_charge_e": -0.16}], "angles_degrees": {"F–Ta–F": [97, 139], "F–Ta–N": [99, 100, 131]}, "centre's_charge_e": {"intrinsic": 1.66, "Bader": 2.55}, "centre's_intrinsic_spin_population": 0.95, "dipole_moment_D": 4.23, "highest_filled_level_eV": -5.32, "orbital_gap_eV": 3.77, "zero_point_energy_kJ_per_mol": 380.0, "entropy_at_298_K_J_per_mol_K": 476, "strongest_harmonic_infrared_bands_[cm⁻¹,km/mol]": [[637, 234], [667, 138], [1262, 50], [2999, 52], [3029, 51]], "atoms_Å": "Ta 0.000 0.000 0.000; F -1.357 -0.366 -1.259; F 1.618 0.961 0.104; F -1.006 1.133 1.102; C 0.118 -2.294 2.611; C 0.722 -2.790 1.316; N 0.655 -1.789 0.282; C 1.313 -2.077 -0.981; C 0.685 -3.202 -1.783; H 0.647 -1.412 2.978; H -0.933 -2.029 2.479; H 0.177 -3.068 3.377; H 0.202 -3.700 0.992; H 1.773 -3.069 1.474; H 2.385 -2.243 -0.821; H 1.275 -1.153 -1.608; H -0.371 -2.999 -1.964; H 0.770 -4.151 -1.252; H 1.188 -3.313 -2.745"}}, {"species": "F", "name": "fluorine atom", "formula": "F", "smiles": "[F]", "spin": "doublet", "⟨S²⟩_in_ωB97M-V": 0.752}], "run_times": ["search over shapes, conformers and spins, with the learned potential OrbMol-v2, 2 runs (19 to 20 atoms): 91 to 153 s each on 4 vCPUs (AMD EPYC, Intel Xeon).", "PBE0-D3(BJ) relaxations and vibrations, in the DFT code, 2 runs (19 to 20 atoms): 793 to 1,097 s each on 8 vCPUs (AMD EPYC).", "single points in four functionals, with PBE0's charges and bond orders, in the DFT code, 2 runs (19 to 20 atoms): 187 to 384 s each on 8 vCPUs (AMD EPYC).", "PBE0-D3(BJ) relaxations and vibrations, in the DFT code (1 atoms): 4 s on 4 vCPUs (AMD EPYC).", "single points in four functionals, with PBE0's charges and bond orders, in the DFT code (1 atoms): 3 s on 4 vCPUs (AMD EPYC).", "PBE0 single points without and with spin–orbit coupling, in the DFT code, 2 runs (19 to 20 atoms): 21 to 89 s each on 8 vCPUs (AMD EPYC).", "CCSD(T) in a triple-zeta basis, and MP2 in a quadruple-zeta one, in the DFT code (20 atoms): 28 s on one H200.", "CCSD(T) in a triple-zeta basis, and MP2 in a quadruple-zeta one, in the DFT code (19 atoms): 69 s on one H100.", "PBE0 single points without and with spin–orbit coupling, in the DFT code (2 atoms): 3 s on 4 vCPUs (AMD EPYC).", "CCSD(T) in a triple-zeta basis, and MP2 in a quadruple-zeta one, in the DFT code (1 atoms): 4 s on 4 vCPUs (AMD EPYC).", "PBE0-D3(BJ) single points of the two unrelaxed fragments, in the DFT code (19 atoms): 46 s on 8 vCPUs (AMD EPYC)."]}